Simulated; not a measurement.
{"formula": "CuMo2O7", "space_group": "P2/c", "property": "effective masses", "method": {"name": "r²SCAN without spin–orbit coupling or phonons, as the bare bands' conductivity masses, averaged over each edge's carriers at 300 K", "program": "The DFT code and BoltzTraP2 26.3.1"}, "notes": ["A carrier's mass is the harmonic mean over directions.", "The distance to the next band is the least at one k-point, among the states within 0.1 eV of the edge.", "The moments are held in their order, which a real crystal may have lost at 300 K. Another order, even of nearly the same energy, can halve or double a heavy mass.", "Values are capped at 50 mₑ. A heavier mass is only rough, and the interpolation's noise can make it far too light.", "Coordinates of k are in the reciprocal axes of the conventional cell.", "The remaining notes are on the crystal's structure and ground state.", "r²SCAN can choose the wrong magnetic order, or give one to a crystal that really has none."], "caution": "Some of these results are doubtful; see the notes after them.", "values": {"electron_mass_mₑ": 4.2, "electron_masses_by_direction_mₑ": {"along c": 2.5, "along b": 3.1, "along a": "over 50"}, "electron_density_of_states_mass_mₑ": 4.1, "effective_density_of_conduction_states_at_300_K_per_cm3": 2.1e+20, "conduction_bottom_at": "zone-boundary point k = (0, 0, 0.5)", "distance_to_the_next_conduction_band_of_its_spin_eV": 0.09, "hole_mass_mₑ": "over 50", "hole_masses_by_direction_mₑ": {"at 3° from a": 43, "at 3° from the normal to the ab plane": "over 50", "along b": "over 50"}, "hole_density_of_states_mass_mₑ": 13, "effective_density_of_valence_states_at_300_K_per_cm3": 1.2e+21, "valence_top_at": "zone-boundary point k = (0.5, 0.5, −0.5)", "distance_to_the_next_valence_band_of_its_spin_eV": 0.07}, "structure": {"cell": {"a": 10.987, "b": 7.843, "c": 10.592, "beta": 91.21}, "sites": [["Cu", "2e", 0, 0.0476, 0.25], ["Cu", "4g", 0.3641, 0.4389, 0.9291], ["Mo", "4g", 0.0103, 0.2978, 0.5315], ["Mo", "4g", 0.3299, 0.2509, 0.6411], ["Mo", "4g", 0.3431, 0.2042, 0.2082], ["O", "2f", 0.5, 0.1189, 0.25], ["O", "4g", 0.0041, 0.2226, 0.1224], ["O", "4g", 0.0335, 0.1269, 0.874], ["O", "4g", 0.0944, 0.4615, 0.9389], ["O", "4g", 0.1707, 0.308, 0.6065], ["O", "4g", 0.2204, 0.089, 0.2591], ["O", "4g", 0.3154, 0.284, 0.0551], ["O", "4g", 0.3475, 0.3885, 0.3041], ["O", "4g", 0.3633, 0.2616, 0.8034], ["O", "4g", 0.3644, 0.051, 0.5857], ["O", "4g", 0.4185, 0.3999, 0.5574]], "relaxed_in": "r²SCAN", "starting_structure": "a calculated one from the Alexandria database"}, "ground_state": {"method": "r²SCAN", "program": "dft", "energy_above_hull_meV_per_atom": 54, "magnetic_order": "antiferromagnetic"}, "notes_on_the_results": {"notes": ["The conduction band comes within 0.02 eV of its bottom at the zone-boundary point k = (0.5, 0, −0.5) too.", "Electrons, whose edge lies at the zone-boundary point k = (0, 0, 0.5): 2.53 mₑ along c, 3.15 along b and 160 along a, with a harmonic mean of 4.17. Their band comes within 0.02 eV of that edge at the zone-boundary point k = (0.5, 0, −0.5), where the gap counts as direct. Their density-of-states mass, with all bands and valleys, is 4.06 mₑ. At the edge's own wavevector, the next band of its spin lies 0.14 eV higher. Among the states within 0.1 eV of the edge, that vertical distance falls to about 0.09 eV.", "The valence band comes within 0.02 eV of its top at the zone-boundary point k = (0.5, 0, −0.5) too.", "Holes, whose edge lies at the zone-boundary point k = (0.5, 0.5, −0.5): 43.3 mₑ at 3° from a, 59 at 3° from the normal to the ab plane and 170 along b, with a harmonic mean of 65. Their band comes within 0.02 eV of that edge at the zone-boundary point k = (0.5, 0, −0.5), where the gap counts as direct. Their density-of-states mass, with all bands and valleys, is 13.1 mₑ. At the edge's own wavevector, the next band of its spin lies 0.11 eV lower. Among the states within 0.1 eV of the edge, that vertical distance falls to about 0.07 eV.", "HSE06 puts the valence top at zone-boundary point k = (0, 0.5, 0), so the holes' masses may differ from these.", "The gap of these bands, 1.36 eV, is well under HSE06's, 3.55, but HSE06 can overstate the gaps of such compounds, so either may be the nearer.", "The remaining notes are on the crystal's structure and ground state.", "Without a U, the gap in r²SCAN of a compound with moments on an open d shell can be several times too narrow."], "on_the_method": {"known_error": "We have no test on magnets or on bands as narrow as its electrons' and holes', whose masses depend strongly on the functional, and whose real carriers often hop as small polarons."}}, "run_times": {"this_property": ["r²SCAN single point with band energies, 7 runs (60 atoms, 48 k-points, spin-polarised): from 76 s (bands at 25 k-points) to 9.3 min (bands at 160 k-points) on 16 vCPUs (AMD EPYC), summing to 42 min.", "BoltzTraP2, band interpolation and Boltzmann transport (60 atoms, 22 bands, 167 irreducible k-points): 6 s on 4 vCPUs (AMD EPYC).", "Together these used 11 vCPU-hours."]}}